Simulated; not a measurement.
{"formula": "YNbNi2Sn2", "space_group": "Pmn2_1", "property": "spin–orbit splittings at the band edges", "method": {"name": "r²SCAN with spin–orbit coupling", "program": "dft", "known_error": "In our tests on 11 semiconductors with no atom heavier than tellurium, r²SCAN's split-off energies were typically 5% under the measured ones (in Carrier and Wei, arXiv:cond-mat/0403409), while its gaps are usually too narrow, and its spin splittings have had only one test against measurement (Sakano et al., arXiv:1205.3005)."}, "notes": ["The bands, and so the gap, were made self-consistent with spin–orbit coupling, with no atom moved.", "Coordinates of k are in the reciprocal axes of the conventional cell.", "The remaining notes are on the crystal's structure and ground state.", "In an intermetallic compound, boride, carbide or silicide of a transition metal, the gap in r²SCAN can be too wide as well as too narrow."], "structure": {"cell": {"a": 4.326, "b": 8.741, "c": 6.171}, "sites": [["Y", "2a", 0, 0.1214, 0], ["Nb", "2a", 0, 0.6235, 0.0119], ["Ni", "2a", 0, 0.3892, 0.2685], ["Ni", "2a", 0, 0.8504, 0.2356], ["Sn", "2a", 0, 0.1362, 0.4965], ["Sn", "2a", 0, 0.6192, 0.5179]], "relaxed_in": "r²SCAN", "starting_structure": "a calculated one from the Open Quantum Materials Database"}, "values": {"r²SCAN_gap_without_the_coupling_eV": 0.52, "r²SCAN_gap_with_the_coupling_eV": 0.51, "valence_top_at": "Γ", "conduction_bottom_at": "near k = (0.48, 0, 0)", "valence_spin_splitting_meV": 0, "valence_spin_splitting_coefficient_α_eV_Å": 0.09, "conduction_spin_splitting_meV": 14, "conduction_spin_splitting_coefficient_α_eV_Å": 0.4}, "ground_state": {"method": "r²SCAN", "program": "dft", "energy_above_hull_meV_per_atom": 0, "magnetic_order": "none"}, "notes_on_the_results": {"notes": ["Without the coupling, neither edge is a threefold level that lies clear of the other bands, so no split-off energy is given.", "Spins at the valence edge: the band's two branches lie within 1 meV of each other. Near Γ they part by 2αk, with a linear coefficient α of 0.09 eV Å along [0 1 0], under 0.05 along [1 0 0], and next to nothing at right angles to both. The spins turn the opposite way to k as k goes round the point, in Dresselhaus's pattern. Their component along any one axis makes up at most 85% of their squared length, with each direction of k weighted by its splitting squared. Rashba's pattern makes up 15% of the spins' squared length, with the same weights.", "Spins at the conduction edge: the band's two branches lie 14 meV apart. The edge lies 0.030 Å⁻¹ from the zone-boundary point k = (0.5, 0, 0), where time reversal makes them meet, and 6.8 meV lower than the band there. Near that point they part by 2αk, with a linear coefficient α of 0.40 eV Å along [1 0 0], 0.12 along [0 0 1], and next to nothing at right angles to both. The spins keep mostly to one axis, along [0 1 0]. Their component along it makes up 100% of their squared length, with each direction of k weighted by its splitting squared. But the spin–orbit field that splits the branches keeps less to one axis than the spins do, since they follow it more fully along some axes than along others. The field's share, which is the largest α² over the sum of α² along α's three principal axes, is 91%, and counts as the overall share. Rashba's pattern makes up 50% of the spins' squared length, with the same weights."]}, "run_times": {"this_property": ["r²SCAN+SOC single point with band energies (12 atoms, 105 k-points, with a search for the band edges over many further k-points): 66 s on 16 vCPUs (AMD EPYC)."]}}